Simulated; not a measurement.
{"what": "The passage of one Pd atom through monolayer 1T-PtSe₂ with two Se vacancies, one in each face and as close as they can be.", "series": ["Metals through monolayer 1T-PtSe₂ with two Se vacancies, one in each face and as close as they can be (the metal changes)", "Pd through openings in monolayer 1T-PtSe₂ (the opening changes)", "Pd through sheets with two chalcogen vacancies, one in each face and as close as they can be (the sheet changes)"], "method": "Plane-wave PAW DFT in our DFT code, with a smooth cutoff about 570 eV, Gaussian smearing of 0.01 eV, a dipole correction and a search for lower electronic states at each minimum and top. Structures, and every value that names no other method, are from r²SCAN+rVV10 on Γ alone, at its own lattice constant. The values of HSE06+rVV10, rev-vdW-DF2, RPBE are single points at those structures, and not their own minima or saddles. HSE06's rVV10 has our DFT code's own fitted damping. RPBE has no dispersion. Each value under energies includes the change that r²SCAN+rVV10 gave on a Γ-centred 3×3 k-mesh. The periodic cell is neutral, with one guest, and the sheet free-standing, with no substrate, metal film or field. Energies are static, with no zero-point or thermal terms, and with collinear spin and no spin–orbit coupling.", "search": "The learned potential PET-MAD-S 1.6 proposed the structures: it dropped the atom on up to ten spots of each face (or of one, where they're alike) and put it at 16 random places in the sheet, all within 3.4 Å of the defect's middle, and relaxed 15 ways through, of which 3 had their minima relaxed in DFT. The minima and tops given here were then relaxed in r²SCAN+rVV10, with every atom free and the cell fixed, the tops by a climbing elastic band. The atom was also dropped into the widest channel in r²SCAN+rVV10 itself. The path is the lowest over all those hops, which may be joined through copies by symmetry. Hops that looked far lower than the highest weren't climbed. No path was tried on which the atom stays behind in place of one of the sheet's, so a lower route may exist.", "lab_check": "The barriers are unchecked, as we found no measured one for a metal's passage through a known opening. Against related measurements, mostly on supported sheets or bulk crystals, r²SCAN+rVV10 missed two of our marks. Taking a top under the free atom's energy plus 0.3 eV as passable, it gave 4 of 5 reported outcomes (3 of them inferred with DFT's help), but not the only one that was blocked, Au at bilayer silica. For K on graphene it gave a binding 46% (0.46 eV) stronger, and a height just over 7% lower, than those on graphite, against marks of 25% and 7%. It met our marks on 6 bond lengths in graphene's holes (1.2% off on average; 4 are EXAFS fits of N-doped carbon powders) and on adatoms' sites and magnetism (5 of 6 right, but not Co's site).", "known_errors": "The search can miss a lower path or minimum. A second one, with other random starts and twice the effort, moved 5 of 58 random cases' barriers by over 0.1 eV: one down by 0.4 eV (53%), and four up by 8 to 14%. Another learned potential led DFT to a barrier over 0.1 eV lower in 2 of 27 (by 4 to 5%), and to such a deeper minimum in 1 of 28 (by 7% of its binding). Cells about twice as large moved 10 barriers by 0.05 eV on average (1.5% of their mean, but 45% of the smallest), and their binding energies by up to 7%, though the cases that depend most on the k-mesh weren't among them. In 4 cases VASP, on the same structures, differed by up to 0.02 eV in the barrier (at most 8%) and up to 0.13 eV in the binding energy (29% of that one).", "definitions": "A minimum counts if the guest has pulled none of the sheet's atoms from its place and lies within 4.2 Å of the defect's axis, or else only where no other was found. A landing is the lowest such one that an atom dropped from that side relaxed into, which can lie within the sheet, or at which the proposed paths stopped at over 1.8 Å from the middle on that side, if the way from there has the same top. A barrier is the path's top over that landing, so it leaves out the energy to get away again afterwards. The binding energy is the free atom's and the empty sheet's, less that of the deepest minimum that counts, which needn't lie on the path. A height is over the sheet's middle plane, as that lies about the atom. The solid metal is fcc Pd.", "empty_sheet": {"cell": "Pt16Se30", "unstrained_lattice_constant_A": 3.684, "faces_are_alike": true, "widest_straight_channel_radius_to_the_nuclei_A": 2.01, "cell_moment_muB": {"r²SCAN+rVV10": 0.0, "HSE06+rVV10": 0.0, "rev-vdW-DF2": 0.0, "RPBE": 0.0}, "highest_filled_and_lowest_empty_level_from_the_upper_vacuum_eV": {"r²SCAN+rVV10": [-5.62, -4.86], "HSE06+rVV10": [-5.77, -4.76]}, "about": "This is the lowest form that was found from starts near the plain cut. One whose atoms have hopped to other sites could be lower.", "largest_move_as_the_opening_relaxed_A": 0.13}, "free_atom_moment_muB": {"r²SCAN+rVV10": 0.0, "HSE06+rVV10": 0.0, "rev-vdW-DF2": 0.0, "RPBE": 0.0}, "outcome": "In r²SCAN+rVV10 the opening holds the atom 2.1 eV more tightly than the perfect sheet does, so getting away costs more than passing.", "energies": {"barrier_from_above_eV": {"r²SCAN+rVV10": 1.84, "HSE06+rVV10": 1.99, "rev-vdW-DF2": 1.84, "RPBE": 2.01}, "binding_energy_eV": {"r²SCAN+rVV10": 4.83, "HSE06+rVV10": 4.28, "rev-vdW-DF2": 4.26, "RPBE": 3.29}, "top_over_the_free_atom_eV": {"r²SCAN+rVV10": -2.99, "HSE06+rVV10": -2.29, "rev-vdW-DF2": -2.42, "RPBE": -1.28}, "deepest_minimum_over_the_solid_metal_eV": {"r²SCAN+rVV10": -0.39}, "top_over_the_solid_metal_eV": {"r²SCAN+rVV10": 1.45}, "deepest_minimum_over_an_adatom_on_the_perfect_sheet_eV": {"r²SCAN+rVV10": -2.12, "HSE06+rVV10": -2.08, "rev-vdW-DF2": -1.82, "RPBE": -1.57}, "top_over_an_adatom_on_the_perfect_sheet_eV": {"r²SCAN+rVV10": -0.28, "HSE06+rVV10": -0.08, "rev-vdW-DF2": 0.02, "RPBE": 0.45}}, "agreement": {"barrier_from_above": "The 4 functionals span 0.17 eV (9% of r²SCAN+rVV10's value), and agree on the sign.", "binding_energy": "The 4 functionals span 1.54 eV (32% of r²SCAN+rVV10's value), and agree on the sign.", "top_over_the_free_atom": "The 4 functionals span 1.71 eV (57% of r²SCAN+rVV10's value), and agree on the sign."}, "rates": {"about": "log₁₀ of the passages a second of an atom at the upper landing, by Arrhenius's law with an assumed, and not calculated, attempt frequency of 10¹³ per second. It leaves out getting away on the far side, and the atom's leaving by easier ways.", "at_100_C": {"r²SCAN+rVV10": -11.9, "HSE06+rVV10": -13.9, "rev-vdW-DF2": -11.9, "RPBE": -14.1, "spread_in_decades": 2.3}, "at_400_C": {"r²SCAN+rVV10": -0.8, "HSE06+rVV10": -1.9, "rev-vdW-DF2": -0.8, "RPBE": -2.0, "spread_in_decades": 1.3}}, "landing_from_above": {"height_A": 1.45, "nearest_neighbours_A": {"Pt": [2.56, 2.56, 2.56]}, "guest_hirshfeld_moment_muB": 0.0, "guest_bader_charge_e": 0.08, "largest_move_of_a_sheet_atom_A": 0.09, "cell_moment_muB": {"r²SCAN+rVV10": 0.0, "HSE06+rVV10": 0.0, "rev-vdW-DF2": 0.0, "RPBE": 0.0}, "highest_filled_and_lowest_empty_level_from_the_upper_vacuum_eV": {"r²SCAN+rVV10": [-5.51, -4.64], "HSE06+rVV10": [-5.69, -4.52]}}, "top_of_the_path": {"height_A": -0.37, "nearest_neighbours_A": {"Pt": [2.39, 2.39, 2.54]}, "guest_hirshfeld_moment_muB": 0.0, "guest_bader_charge_e": 0.06, "largest_move_of_a_sheet_atom_A": 0.56, "cell_moment_muB": {"r²SCAN+rVV10": 0.0, "HSE06+rVV10": 0.0, "rev-vdW-DF2": 0.0, "RPBE": 0.0}, "highest_filled_and_lowest_empty_level_from_the_upper_vacuum_eV": {"r²SCAN+rVV10": [-5.54, -4.96], "HSE06+rVV10": [-5.75, -4.89]}, "energy_of_bending_the_sheet_alone_eV": 1.03}, "path": {"about": "From above to below, in r²SCAN+rVV10, without the finer mesh. Energies count from the landing from above, and the images' include the smearing's entropy.", "steps": [{"minimum_eV": 0.0, "height_A": 1.45, "nearest_neighbours_A": {"Pt": [2.56, 2.56, 2.56]}}, {"hop": "climbed", "top_eV": 1.74, "images_height_A": [1.45, 1.42, 1.36, 0.8, 0.25, -0.37, -1.06, -1.45], "images_eV": [0.0, 0.33, 1.19, 1.7, 1.73, 1.74, 0.57, 0.0], "images_cell_moment_muB": [0, 0, 0, 0, 0, 0, 0, 0]}, {"minimum_eV": 0.0, "height_A": -1.45, "nearest_neighbours_A": {"Pt": [2.56, 2.56, 2.56]}}], "crosses_this_far_from_the_axis_A": 0.5, "higher_paths_tops_eV": [2.07, 2.09]}, "structures": {"about": "Cartesian positions in Å, from r²SCAN+rVV10, of the guest and of 24 of the sheet's atoms about its way.", "cell": [[14.737, 0.0, 0.0], [-7.368, 12.763, 0.0], [0.0, 0.0, 17.0]], "empty": ["Pt -0.85 1.48 0.00", "Pt -2.74 4.75 0.00", "Se -0.89 3.64 1.27", "Se -2.71 2.59 -1.27", "Pt 2.74 -4.75 0.00", "Pt 0.85 -1.48 0.00", "Se 2.71 -2.59 1.27", "Se 0.89 -3.64 -1.27", "Pt 2.72 1.57 -0.09", "Se 4.52 0.53 1.29", "Se 2.66 -0.51 -1.37", "Pt 0.90 4.73 -0.05", "Se 2.72 3.66 1.29", "Se 0.89 2.56 -1.37", "Pt 4.55 -1.58 -0.05", "Se 4.64 2.68 -1.32", "Se -4.64 -2.68 1.32", "Pt -4.55 1.58 0.05", "Se -2.66 0.51 1.37", "Se -4.52 -0.53 -1.29", "Pt -0.90 -4.73 0.05", "Pt -2.72 -1.57 0.09", "Se -0.89 -2.56 1.37", "Se -2.72 -3.66 -1.29"], "landing_from_above": ["Pd 0.96 0.55 1.43", "Pt -0.91 1.55 -0.01", "Pt -2.75 4.77 0.00", "Se -0.90 3.68 1.28", "Se -2.77 2.63 -1.31", "Pt 2.75 -4.77 0.00", "Pt 0.89 -1.56 -0.01", "Se 2.74 -2.62 1.28", "Se 0.89 -3.71 -1.31", "Pt 2.75 1.59 -0.09", "Se 4.53 0.52 1.30", "Se 2.68 -0.52 -1.37", "Pt 0.90 4.75 -0.05", "Se 2.72 3.67 1.30", "Se 0.89 2.59 -1.37", "Pt 4.57 -1.59 -0.05", "Se 4.66 2.69 -1.34", "Se -4.64 -2.68 1.33", "Pt -4.57 1.59 0.05", "Se -2.68 0.53 1.36", "Se -4.53 -0.53 -1.28", "Pt -0.91 -4.76 0.05", "Pt -2.72 -1.57 0.09", "Se -0.88 -2.59 1.36", "Se -2.72 -3.66 -1.28"], "top_of_the_path": ["Pd -0.58 -0.33 -0.37", "Pt -1.09 1.99 -0.07", "Pt -2.80 4.84 0.00", "Se -0.95 3.94 1.40", "Se -2.93 2.80 -1.40", "Pt 2.80 -4.85 0.00", "Pt 1.18 -1.93 -0.07", "Se 2.94 -2.80 1.40", "Se 0.96 -3.94 -1.40", "Pt 2.69 1.55 -0.08", "Se 4.51 0.51 1.30", "Se 2.77 -0.59 -1.36", "Pt 0.91 4.82 0.01", "Se 2.70 3.65 1.30", "Se 0.87 2.69 -1.36", "Pt 4.63 -1.63 0.01", "Se 4.60 2.66 -1.35", "Se -4.65 -2.68 1.38", "Pt -4.63 1.63 -0.01", "Se -2.73 0.66 1.34", "Se -4.51 -0.53 -1.26", "Pt -0.90 -4.82 -0.01", "Pt -2.73 -1.58 0.15", "Se -0.79 -2.69 1.34", "Se -2.72 -3.64 -1.26"]}, "run_times": ["relaxation with r²SCAN+rVV10 in our DFT code (3 atoms): 9 s on 8 vCPUs (AMD EPYC).", "starting structures, relaxed by the learned potential PET-MAD-S 1.6 (46 atoms): 24 s on 4 vCPUs (AMD EPYC).", "r²SCAN+rVV10 relaxations in our DFT code, with searches for lower electronic states, 22 runs (46 to 47 atoms): 107 to 316 s each on 16 vCPUs (AMD EPYC).", "a search for resting places and paths, by the learned potential PET-MAD-S 1.6 (47 atoms): 578 s on 8 vCPUs (AMD EPYC).", "r²SCAN+rVV10 climbing elastic band in our DFT code, with a search for lower electronic states at its top, 4 runs (47 atoms): 741 to 3,290 s each on 16 vCPUs (AMD EPYC).", "single points in our DFT code, with searches for lower electronic states, by r²SCAN+rVV10, rev-vdW-DF2, RPBE, 4 runs (1 to 47 atoms): 215 to 1,430 s each on 16 vCPUs (AMD EPYC).", "HSE06+rVV10 single point in our DFT code, started from r²SCAN+rVV10's, with searches for lower electronic states, 4 runs (1 to 47 atoms): 27 to 39 s each on one H200.", "single points in our DFT code, with searches for lower electronic states, by r²SCAN+rVV10 (46 atoms): 173 s on 16 vCPUs (AMD EPYC).", "r²SCAN+rVV10 relaxation of the solid metal in our DFT code (1 atoms): 14 s on 8 vCPUs (AMD EPYC)."]}